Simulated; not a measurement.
{"material": "amorphous Zr₅₃La₃₆Y₁₁ oxide", "family": "amorphous high-κ oxides", "design": {"base": "Zr", "second": "La", "second_percent": 36, "third": "Y", "third_percent": 11, "fourth": null, "fourth_percent": 0, "nitrogen": 0}, "nominal_atomic_percent": {"La": 13.02, "O": 63.83, "Y": 3.98, "Zr": 19.17}, "method": "One cell of this glass, which learned potentials quenched from the melt and DFT then relaxed. One cell's values scatter about the glass's. Springs kept the hot anions from pairing. So fast a quench leaves more disorder than a real glass has, and the composition may really crystallise or unmix. VASP then calculated the cells in r²SCAN+rVV10 at one k-point, without spin. A cell counts as relaxed if no force is over 0.15 eV/Å. A learned potential proposes how the ions follow a strain or a field, and directions in which it slides are pinned. That can leave one cell's modulus a fifth too high. The moduli are Voigt's averages, an upper bound. Neighbours are counted within 1.32 times the cation's usual distance to its three nearest anions, and their means are over the cations. The mean bond length averages each kind of bond's median. The formation energy is from the elements' crystals and molecules, whose runs had their own cutoff and k-meshes, with no correction. The electrons' responses are plain r²SCAN's. The spectrum is of independent electrons on a finer mesh, with the empty bands raised by HSE06's shift. Tauc's line is fitted where α is 30,000 to 200,000 per cm, and no gap is given where it ends well below the cells' lowest transitions. The index is at 633 nm, from ε∞ in a finite field, with that spectrum's dispersion.", "check_against_measurements": {"summary": "Against measurements on dense films and bulk glasses of oxides and oxynitrides, this method's mean error, and its root-mean-square error in a change, were: density 1% low and 5% (45 cases); Young's modulus 18% low and 21% (29 cases); index 1% high and 3% (34 cases); dielectric constant κ 3% low and 37% (76 cases); Tauc gap 13% low and 23% (31 cases, and 1 with no value). Over amorphous materials of all sorts, they were 1% high and 2% for 50 bond lengths, and 1% high and 13% for 53 coordination numbers. No formation energy or thermal conductivity was compared.", "properties": {"density": {"bar": "met", "least_change_taken_as_resolved": "12%"}, "Young's modulus": {"bar": "missed, with an error in a change of 21% (23% among films), against a bar of 11% and 64% for predicting no change", "least_change_taken_as_resolved": "26%"}, "refractive index": {"bar": "missed, with an error in a change of 4.1% among films, against a bar of 3.5% and 19% for predicting no change", "least_change_taken_as_resolved": "7%"}, "dielectric constant κ": {"bar": "missed, with an error in a change of 37% (45% among films), against a bar of 15% and 90% for predicting no change", "least_change_taken_as_resolved": "57%"}, "Tauc gap": {"bar": "missed, with an error in a change of 23%, against a bar of 9% and 39% for predicting no change", "least_change_taken_as_resolved": "26%"}, "mean bond length": {"bar": "missed, with an error in a change of 2.7% among films, against a bar of 2% and 22% for predicting no change", "least_change_taken_as_resolved": "4%"}, "mean coordination number": {"bar": "missed, with an error in a change of 13% (15% among films), against a bar of 10% and 69% for predicting no change", "least_change_taken_as_resolved": "17%"}}}, "known_limit": "In the comparison with measurements, five of nine films with much La or Zr had a calculated κ of 1.6 to 1.8 times the measured one, though two of LaLuO₃ had a third too little. So a rise in κ that comes from adding either may not be real.", "atoms_in_the_cell": {"La": 12, "O": 62, "Y": 4, "Zr": 19}, "density_g_per_cm3": 5.733, "mean_coordination": 6.457, "mean_bond_length_angstrom": 2.285, "formation_energy_ev_per_atom": -3.704, "static_dielectric_constant": 23.158, "refractive_index": 2.119, "tauc_gap_ev": 5.119, "electronic_dielectric_constant": 4.343, "hse06_gap_between_levels_at_gamma_ev": 4.712, "failures": ["It gave no elastic constants. They came out unstable, which this method's noise can cause."], "structure_from_the_learned_potential": {"cubic_cell_side_angstrom": 11.178, "positions_angstrom": {"La": [[3.501, 5.728, 6.86], [2.14, 0.679, 9.988], [2.291, 7.899, 3.953], [5.039, 1.459, 0.843], [0.205, 4.418, 9.281], [5.51, 7.184, 9.473], [6.563, 10.98, 8.768], [8.808, 2.223, 6.267], [9.389, 1.744, 10.931], [2.907, 4.944, 0.937], [4.49, 2.612, 7.895], [8.944, 7.666, 8.683]], "O": [[3.666, 8.065, 6.16], [10.9, 6.505, 2.625], [7.142, 2.118, 7.943], [9.216, 5.431, 4.236], [9.782, 8.727, 0.444], [7.23, 8.183, 1.707], [0.613, 0.012, 3.227], [9.286, 2.851, 1.973], [1.529, 1.774, 5.165], [8.976, 5.668, 1.259], [1.007, 3.292, 2.773], [7.302, 8.803, 9.862], [6.76, 5.791, 2.652], [7.636, 7.793, 4.584], [4.786, 7.93, 3.733], [6.563, 11.158, 0.029], [3.212, 7.148, 1.925], [6.965, 3.123, 10.7], [10.713, 0.564, 6.442], [9.536, 7.167, 6.41], [8.562, 10.123, 7.291], [5.883, 5.596, 5.257], [1.867, 5.75, 4.809], [0.357, 9.091, 5.223], [1.007, 8.791, 1.632], [2.125, 2.789, 8.842], [6.459, 3.157, 2.033], [10.671, 6.617, 9.837], [10.917, 3.567, 6.752], [5.246, 5.668, 0.477], [7.599, 2.956, 4.451], [2.437, 9.464, 9.846], [9.359, 3.609, 9.539], [1.983, 11.17, 7.354], [2.925, 10.927, 1.03], [8.727, 0.444, 4.508], [11.086, 1.395, 8.964], [4.831, 2.71, 4.945], [6.088, 0.621, 3.06], [2.719, 2.504, 0.589], [1.78, 7.069, 11.024], [8.904, 10.982, 9.85], [0.363, 4.835, 0.605], [0.277, 0.615, 0.667], [4.843, 8.491, 0.37], [4.653, 0.661, 6.684], [5.501, 4.666, 8.272], [2.707, 3.567, 6.547], [3.411, 6.682, 8.838], [8.382, 4.572, 7.096], [8.832, 0.026, 1.585], [1.061, 5.978, 7.586], [10.941, 9.065, 8.531], [9.606, 8.899, 3.155], [3.395, 1.473, 3.136], [6.815, 7.277, 7.153], [5.679, 10.048, 5.422], [5.007, 9.367, 8.237], [7.472, 5.759, 10.027], [3.057, 10.427, 4.869], [4.485, 1.097, 9.664], [4.056, 4.526, 2.943]], "Y": [[11.085, 5.646, 5.825], [1.428, 7.675, 8.94], [9.249, 9.372, 5.29], [2.675, 3.474, 4.36]], "Zr": [[7.12, 4.778, 0.732], [5.711, 8.141, 5.49], [7.798, 9.659, 0.413], [4.708, 0.651, 4.542], [10.507, 4.428, 2.297], [11.098, 7.079, 0.632], [1.731, 1.386, 2.007], [2.855, 8.912, 0.522], [5.881, 4.09, 3.797], [3.711, 10.079, 6.957], [7.835, 5.994, 5.842], [10.207, 10.824, 8.279], [10.647, 10.141, 1.88], [7.395, 4.034, 8.867], [1.091, 10.959, 5.216], [5.324, 7.242, 1.944], [7.944, 1.466, 3.046], [1.129, 2.168, 7.125], [8.674, 7.062, 2.863]]}}, "structure_relaxed_by_dft": {"cubic_cell_side_angstrom": 11.12, "positions_angstrom": {"La": [[3.561, 5.676, 6.792], [2.067, 0.724, 9.926], [2.225, 7.868, 3.989], [4.982, 1.446, 0.82], [0.229, 4.381, 9.286], [5.505, 7.067, 9.492], [6.544, 10.893, 8.68], [8.74, 2.23, 6.218], [9.249, 1.756, 10.829], [2.918, 4.958, 0.905], [4.461, 2.505, 7.756], [8.921, 7.678, 8.637]], "O": [[3.348, 8.065, 6.328], [10.882, 6.59, 2.586], [7.104, 2.036, 7.936], [9.28, 5.379, 4.162], [9.624, 8.637, 0.484], [7.156, 8.178, 1.821], [0.659, 11.05, 3.182], [9.179, 2.946, 1.891], [1.419, 1.788, 5.091], [8.945, 5.703, 1.263], [0.964, 3.276, 2.757], [7.203, 8.753, 9.831], [6.747, 5.741, 2.722], [7.62, 7.74, 4.633], [4.727, 7.833, 3.958], [6.528, 0.031, 11.094], [3.199, 7.239, 1.928], [6.928, 3.086, 10.671], [10.589, 0.58, 6.384], [9.493, 6.95, 6.507], [8.547, 9.976, 7.304], [5.803, 5.446, 5.305], [1.885, 5.7, 4.738], [0.261, 9.081, 5.265], [0.994, 8.829, 1.408], [2.119, 2.79, 8.791], [6.398, 3.134, 2.02], [10.664, 6.598, 9.739], [10.794, 3.559, 6.702], [5.251, 5.682, 0.554], [7.557, 3.0, 4.399], [2.807, 9.404, 9.412], [9.296, 3.651, 9.503], [1.837, 0.131, 7.383], [2.908, 10.846, 0.908], [8.69, 0.53, 4.426], [10.958, 1.476, 8.92], [4.797, 2.58, 4.96], [6.038, 0.638, 2.971], [2.702, 2.516, 0.581], [1.847, 7.111, 10.874], [8.88, 10.875, 9.799], [0.422, 4.908, 0.627], [0.246, 0.677, 0.658], [4.897, 8.485, 0.449], [4.619, 0.423, 6.694], [5.427, 4.553, 8.276], [2.672, 3.527, 6.484], [3.445, 6.497, 8.848], [8.224, 4.442, 7.023], [8.749, 0.063, 1.556], [1.128, 5.855, 7.542], [11.025, 9.106, 8.664], [9.558, 8.94, 3.146], [3.353, 1.359, 3.128], [6.818, 7.132, 7.16], [6.135, 10.087, 5.159], [5.257, 9.134, 7.723], [7.431, 5.72, 9.997], [3.044, 10.314, 5.016], [4.407, 0.991, 9.517], [4.014, 4.503, 2.916]], "Y": [[11.05, 5.583, 5.801], [1.491, 7.584, 8.772], [8.995, 9.557, 5.172], [2.641, 3.435, 4.318]], "Zr": [[7.119, 4.75, 0.779], [5.731, 8.291, 5.7], [7.679, 9.606, 0.44], [4.719, 0.52, 4.565], [10.432, 4.483, 2.325], [11.075, 7.1, 0.579], [1.695, 1.412, 2.014], [2.927, 8.868, 0.39], [5.819, 4.036, 3.813], [3.471, 9.932, 7.242], [7.784, 5.918, 5.788], [10.193, 10.784, 8.242], [10.579, 10.132, 1.796], [7.325, 3.994, 8.831], [1.056, 10.901, 5.192], [5.3, 7.222, 2.108], [7.857, 1.531, 2.949], [1.088, 2.192, 7.069], [8.679, 7.102, 2.86]]}}, "run_times": ["melt and quench on the learned potential PET-MAD-S 1.6 (with VASP's single points, to correct its pressure), 6 runs (97 to 102 atoms): 7,183 to 14,012 s each on 4 vCPUs (AMD EPYC).", "r²SCAN+rVV10 relaxation in VASP, 6 runs (97 to 102 atoms): 341 to 911 s each on 16 vCPUs (AMD EPYC, Intel Xeon).", "r²SCAN response to a field in VASP, 4 runs (97 to 102 atoms): 2,931 to 3,645 s each on 16 vCPUs (AMD EPYC).", "r²SCAN response to a field in VASP (again, by damped steps, as the Born charges had missed their sum rule), 2 runs (97 atoms): 3,263 to 3,823 s each on 16 vCPUs (AMD EPYC).", "r²SCAN+rVV10 force constants in VASP, 4 runs (97 to 102 atoms): 669 to 1,932 s each on 16 vCPUs (AMD EPYC, Intel Xeon).", "r²SCAN+rVV10 elastic constants in VASP, with no result: 1,020 s on 16 vCPUs (AMD EPYC).", "HSE06 levels in VASP, 4 runs (97 to 102 atoms): 238 to 662 s each on 16 vCPUs (AMD EPYC, Intel Xeon).", "r²SCAN optical spectrum in VASP, 4 runs (97 to 102 atoms): 858 to 1,795 s each on 16 vCPUs (AMD EPYC, Intel Xeon).", "r²SCAN+rVV10 elastic constants in VASP, 5 runs (97 to 102 atoms): 1,006 to 2,590 s each on 16 vCPUs (AMD EPYC)."]}